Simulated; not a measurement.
{"formula": "HgPdRh2O6", "space_group": "Cmmm", "property": "electric field gradients and quadrupole couplings", "method": {"name": "r²SCAN", "program": "dft", "known_error": "These runs use the DFT code's usual PAW data, as the ground state did."}, "notes": ["The gradients are for atoms at rest. Vzz is the tensor's principal value of largest size. A coupling is the size of eQVzz/h, for the isotope's tabulated quadrupole moment Q (Stone, IAEA, INDC(NDS)-0833, 2021). A site's number counts its element's sites in the structure's order.", "Spin–orbit coupling is left out, which can move the gradients at and beside Hg. In our tests it moved some heavy elements' by next to nothing, and Bi's in Bi₂Se₃ by over half.", "We haven't compared a gradient at Hg with measurement, so the known error doesn't cover it.", "The gradients are those of the magnetic state, whose order, uneven filling of the orbitals or slight distortion can give a site a gradient or an asymmetry that the structure's symmetry forbids. Where it makes a site's atoms differ, the largest is given. An NQR line leaves out the hyperfine field of that order, which would split it.", "The remaining notes are on the crystal's structure and ground state.", "Without a U, r²SCAN can turn an insulating oxide or halide with moments into a metal.", "The magnetic orders were compared without spin–orbit coupling, which is strong on Rh, and can change which is lowest.", "r²SCAN can give a metal moments that are too large, or that the real one lacks, and can choose the wrong order."], "caution": "Some of these results are doubtful; see the notes after them.", "structure": {"cell": {"a": 7.184, "b": 10.483, "c": 3.064}, "sites": [["Hg", "2a", 0, 0, 0], ["Pd", "2b", 0.5, 0, 0], ["Rh", "4f", 0.25, 0.25, 0.5], ["O", "4j", 0, 0.1814, 0.5], ["O", "8p", 0.2033, 0.3703, 0]], "relaxed_in": "r²SCAN", "starting_structure": "a calculated one from the Open Quantum Materials Database"}, "values": {"sites": {"Hg": {"Vzz_1e21_V_per_m2": 15.2, "asymmetry": 0.71, "Vzz_axis": "along c", "isotope": "201Hg", "quadrupole_coupling_size_MHz": 142, "highest_NQR_line_MHz": 76.9}, "Pd": {"Vzz_1e21_V_per_m2": null}, "Rh": {"Vzz_1e21_V_per_m2": -3.88, "asymmetry": 0.93}, "O1": {"Vzz_1e21_V_per_m2": 4.48, "asymmetry": 0.74, "isotope": "17O", "quadrupole_coupling_size_MHz": 2.77, "highest_NQR_line_MHz": 0.766}, "O2": {"Vzz_1e21_V_per_m2": -7.26, "asymmetry": 0.36, "isotope": "17O", "quadrupole_coupling_size_MHz": 4.49, "highest_NQR_line_MHz": 1.31}}}, "ground_state": {"method": "r²SCAN", "program": "dft", "energy_above_hull_meV_per_atom": 13, "magnetic_order": "ferromagnetic"}, "notes_on_the_results": {"notes": ["In 10²¹ V/m², Vzz comes out as −4.29 (asymmetry 0.78) at Pd. That isn't given as a value, since it's what is left of large parts that cancel, on which our codes have disagreed.", "At Rh, O1 and O2, a coarser mesh of k-points may change the gradient by up to a quarter, or by 0.04 × 10²¹ V/m² where it is small.", "Where the asymmetry is near 1, Vzz's sign and axis say little."]}, "run_times": {"this_property": ["r²SCAN single point with electric field gradients (10 atoms, 3,672 k-points, spin-polarised): 2.1 min on 16 vCPUs (Intel Xeon).", "r²SCAN single point with electric field gradients on a coarser k-mesh as a check (10 atoms, 1,700 k-points, spin-polarised): 63 s on 16 vCPUs (Intel Xeon).", "Together these used 51 vCPU-minutes."]}}